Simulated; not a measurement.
{"formula": "C6H4N4O3Zn", "space_group": "P2_1/c", "property": "point defect", "of": {"defect": "N vacancy", "site": ["N", "4e", 0.3609, 0.022, 0.8852]}, "method": {"name": "HSE06 supercell at one k-point, with the atoms held where r²SCAN+rVV10 left them after a search in PBEsol, and corrected for its size", "program": "VASP 6.6.1, with our DFT code for the band gap and the permittivities, and pydefect 0.10.1 for the correction", "known_error": "Seven anion vacancies' levels were 0.5 eV from measured ones on average."}, "notes": ["Only the nearest neighbours are listed, so longer bonds may be left out.", "The remaining notes are on the crystal's structure and ground state.", "r²SCAN makes azides too stable beside N₂. So an azide can seem stable though the real one would release energy by giving off N₂.", "The gap in r²SCAN+rVV10 is typically 20 to 30% too narrow, by our tests."], "caution": "Some of these results are doubtful; see the notes after them.", "values": {"host_band_gap_eV": 4.22, "stable_charges": [1, 0], "further_charges_may_be_stable": true, "transition_levels": [{"charges": "+1/0", "above_valence_band_eV": 3.39, "below_conduction_band_eV": 0.84}]}, "structure": {"cell": {"a": 8.023, "b": 6.039, "c": 15.501, "beta": 99.05}, "sites": [["Zn", "4e", 0.0827, 0.0982, 0.2287], ["C", "4e", 0.1175, 0.6396, 0.9123], ["C", "4e", 0.1983, 0.7058, 0.5627], ["C", "4e", 0.2103, 0.6235, 0.0042], ["C", "4e", 0.3161, 0.0552, 0.5295], ["C", "4e", 0.397, 0.6174, 0.1684], ["C", "4e", 0.41, 0.0563, 0.6126], ["O", "4e", 0.0068, 0.7109, 0.3964], ["O", "4e", 0.1616, 0.5051, 0.8585], ["O", "4e", 0.2884, 0.5469, 0.699], ["N", "4e", 0.1285, 0.0899, 0.7757], ["N", "4e", 0.2472, 0.0575, 0.8327], ["N", "4e", 0.291, 0.7124, 0.6431], ["N", "4e", 0.3609, 0.022, 0.8852], ["H", "4e", 0.1207, 0.56, 0.5482], ["H", "4e", 0.3265, 0.1884, 0.484], ["H", "4e", 0.4689, 0.63, 0.2333], ["H", "4e", 0.4964, 0.1898, 0.634]], "relaxed_in": "r²SCAN+rVV10", "starting_structure": "a measured one from the Crystallography Open Database"}, "ground_state": {"method": "r²SCAN+rVV10", "program": "our DFT code", "energy_above_hull_meV_per_atom": 365, "magnetic_order": "none"}, "notes_on_the_results": {"notes": ["Charges from +3 to −1 were calculated, in a supercell of 144 atoms whose images lie 10.0 Å apart. There, at one mean-value k-point, away from Γ, VASP relaxed eleven defect structures with PBEsol, and then, with r²SCAN+rVV10, the best at each charge that the defect held. A relaxation stops, often at its first step in the second functional, once it is predicted to gain under 4 meV more in the first or 8 meV in the second, and that gain is counted. One that runs out of steps may have up to 50 meV left. The size correction (after Kumagai and Oba) uses a static permittivity of 3.8 to 5.2 by axis. Of three sites it is on the one that is lowest at a charge of +3, by 0.00 and 1.38 eV in PBEsol. Its other charges were started only there, and on another site its levels may differ. Of the four sites that N has, only three were calculated.", "VASP then ran HSE06 on three of the defect's structures and on the perfect cell, with the atoms held. Those are the states that were stable in r²SCAN or might become so, and the hybrid hasn't tested any other charge. The valence-band top is the perfect cell's highest level, moved by r²SCAN's step from its k-point to the true top, and the gap of 4.2 eV is HSE06's by our DFT code.", "As the Fermi level rises through the gap, the defect's charge seems to go from +1 to 0. (+1/0) lies 3.39 eV above the valence-band top and 0.84 eV below the conduction-band bottom. No negative state was found to be stable in the gap.", "Counting from the valence-band top, the study from r²SCAN+rVV10's energies, in the same gap, has (+1/0) at 3.18 eV; (0/−1) at 4.18 eV.", "At a charge of +1, one N atom nearby moves 1.1 Å, to lie between two empty sites, and then has 1 N at 1.11 Å, while one other N atom moves 0.9 Å towards the site. At a charge of 0, with one unpaired electron and 57% of the atoms' spin on one N, its nearest N (at first 1.14 Å away) moves about 0.1 Å inwards.", "At a charge of 0, HSE06 leaves a force of 1.0 eV/Å, net of any in the perfect cell, on an atom, so that state might gain up to some tenths of an eV by relaxing.", "The study in r²SCAN has these doubts, which the hybrid hasn't tested. A separate search, for the crystal's doping limits, found this defect lower, with a formation energy at the valence-band top of 3.58 eV at a charge of −1, though perhaps on another site. So a stable charge or a level may be missing or wrong here.", "HSE06 often makes so wide a gap too narrow, by a few tenths of an eV or, in the widest, by over 2 eV, so levels may lie further from one edge or both than is given, and one just inside the true gap may be missed."]}, "run_times": {"this_property": ["Our DFT code, r²SCAN single point, 2 runs (72 atoms): 9 s (12 k-points) and 19 s (48 k-points) on 16 vCPUs (AMD EPYC).", "Our DFT code, r²SCAN single point with band energies, 4 runs (72 atoms): from 14 s (32 k-points, bands at 4 k-points) to 33 s (12 k-points, bands at 61 k-points) on 16 vCPUs (AMD EPYC), summing to 99 s.", "Our DFT code, HSE06 single point with band energies (72 atoms, 9 k-points, bands at 5 k-points): 7.0 min on 16 vCPUs (AMD EPYC).", "Our DFT code, r²SCAN DFPT Γ-point phonons, permittivity and Born charges with their ground state (72 atoms, 12 k-points, further k-points of its own for the field's response): 4.0 min on 16 vCPUs (AMD EPYC).", "pydefect, finite-size charge corrections, 12 runs: 2 to 4 s each on 4 vCPUs, summing to 31 s.", "Its runs, timed or not, include those on the perfect crystal, and the semilocal search for the defect's structures."]}}